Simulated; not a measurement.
{"formula": "SnP2O7", "space_group": "P-1", "property": "electronic permittivity and Born charges", "method": {"name": "HSE06 perturbation theory, with the ions held, on the structure from r²SCAN", "program": "dft", "known_error": "In our tests of HSE06 on 19 crystals without moments, the electronic permittivity was typically 2% from the measured one, and at worst 35% too low."}, "notes": ["The indices and the reflectance, at normal incidence, hold well below the gap and above the vibrations, and the polarisability is by Clausius and Mossotti's relation. A single permittivity is a mean over directions, and the single index and the reflectance follow from the mean electronic permittivity. The principal indices are listed lowest first, and the birefringence is their spread.", "Tensors have x along a and y in the plane of a and b, and a Born tensor is that of the atom at its site's listed position, with a row for each direction of the field. An element's sites are numbered in the structure's order.", "The structure's stability wasn't tested in HSE06.", "The values leave out spin–orbit coupling.", "The remaining notes are on the crystal's structure and ground state.", "The gap in r²SCAN is typically 20 to 30% too narrow, by our tests."], "values": {"electronic_permittivity": 2.53, "refractive_index": 1.59, "principal_refractive_indices": [1.583, 1.589, 1.599], "birefringence": 0.016, "reflectance_below_the_gap": 0.052, "electronic_polarisability_Å3_per_formula_unit": 10.9, "electronic_permittivity_tensor": [[2.55, 0.02, 0], [0.02, 2.53, -0.01], [0, -0.01, 2.51]], "born_charges_e": [{"site": "Sn", "mean": 4.37, "tensor": [[4.68, 0.29, -0.34], [-0.24, 3.92, -0.23], [0.36, -0.34, 4.52]]}, {"site": "P1", "mean": 3.86, "tensor": [[3.7, -0.21, 0.34], [0.36, 4.13, -0.38], [-0.27, 0.77, 3.74]]}, {"site": "P2", "mean": 3.82, "tensor": [[3.67, -0.28, 0.5], [0.31, 4.14, 0.63], [-0.41, -0.26, 3.66]]}, {"site": "O1", "mean": -1.67, "tensor": [[-2.41, -0.57, 0.37], [-0.79, -1.49, 0.29], [0.33, 0.08, -1.12]]}, {"site": "O2", "mean": -1.73, "tensor": [[-2.09, 0.94, -0.32], [0.85, -1.93, 0.32], [-0.21, 0.36, -1.16]]}, {"site": "O3", "mean": -1.66, "tensor": [[-1.11, -0.07, 0.11], [-0.1, -1.13, 0.09], [0.31, 0.42, -2.74]]}, {"site": "O4", "mean": -1.88, "tensor": [[-0.9, -0.15, -0.08], [-0.25, -3.31, -0.97], [-0.01, -0.99, -1.44]]}, {"site": "O5", "mean": -1.74, "tensor": [[-1.12, 0.02, 0.03], [0.01, -1.07, -0.24], [0.17, -0.45, -3.03]]}, {"site": "O6", "mean": -1.68, "tensor": [[-2.07, 0.75, -0.58], [0.76, -1.62, 0.47], [-0.4, 0.23, -1.33]]}, {"site": "O7", "mean": -1.69, "tensor": [[-2.35, -0.72, -0.03], [-0.91, -1.63, 0.03], [0.12, 0.17, -1.09]]}]}, "structure": {"cell": {"a": 5.116, "b": 6.764, "c": 8.415, "alpha": 68.66, "beta": 88.81, "gamma": 88.8}, "sites": [["Sn", "2i", 0.2419, 0.2104, 0.2312], ["P", "2i", 0.2474, 0.1161, 0.6636], ["P", "2i", 0.2768, 0.4512, 0.8127], ["O", "2i", 0.0356, 0.9407, 0.2842], ["O", "2i", 0.0958, 0.6414, 0.7396], ["O", "2i", 0.1765, 0.2867, 0.9781], ["O", "2i", 0.2857, 0.344, 0.6733], ["O", "2i", 0.3099, 0.1494, 0.4804], ["O", "2i", 0.4372, 0.9623, 0.7866], ["O", "2i", 0.4439, 0.4843, 0.1746]], "relaxed_in": "r²SCAN", "starting_structure": "a calculated one from the Materials Project"}, "ground_state": {"method": "r²SCAN", "program": "dft", "energy_above_hull_meV_per_atom": 0, "magnetic_order": "none"}, "run_times": {"this_property": ["HSE06 single point (20 atoms, 12 k-points): 12 s on 16 vCPUs (Intel Xeon).", "HSE06 DFPT permittivity and Born charges with their ground state (20 atoms, 12 k-points, further k-points of its own for the field's response): 81 s on 16 vCPUs (Intel Xeon).", "Together these used 25 vCPU-minutes."]}}